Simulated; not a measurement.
{"formula": "Al2Se2IBr", "space_group": "Cm", "property": "band gap", "method": {"name": "HSE06, without phonons or spin–orbit coupling, but for the values that name the coupling", "program": "dft", "known_error": "In our tests on 150 semiconductors to which it gave 1 to 4 eV, HSE06 missed the measured gap by 0.3 eV on average, and was up to about 1 eV too narrow in ionic ones."}, "notes": ["The change that spin–orbit coupling makes to the gap is from HSE06 made self-consistent with it.", "In our tests on 16 gaps under 4 eV, HSE06 with the coupling was 0.2 eV narrower than measured on average, and it can be 1 eV narrower in an ionic crystal.", "Coordinates of k are in the reciprocal axes of the conventional cell."], "structure": {"cell": {"a": 14.774, "b": 3.866, "c": 7.042, "beta": 115.28}, "sites": [["Al", "2a", 0, 0, 0], ["Al", "2a", 0.3554, 0, 0.0995], ["Se", "2a", 0.5379, 0, 0.2332], ["Se", "2a", 0.8164, 0, 0.8666], ["I", "2a", 0.2909, 0, 0.3707], ["Br", "2a", 0.0629, 0, 0.7584]], "relaxed_in": "r²SCAN+rVV10", "starting_structure": "a calculated one from the Open Quantum Materials Database"}, "values": {"band_gap_eV": 2.79, "gap_type": "direct", "valence_top_at": "Γ", "conduction_bottom_at": "Γ", "least_direct_gap_eV": 2.79, "band_gap_with_spin_orbit_eV": 2.67, "least_direct_gap_with_spin_orbit_eV": 2.67}, "ground_state": {"method": "r²SCAN+rVV10", "program": "dft", "energy_above_hull_meV_per_atom": 21, "band_gap_eV": 2.34, "band_gap_with_spin_orbit_eV": 2.24, "magnetic_order": "none"}, "notes_on_the_results": {"notes": ["The conduction bands are as low at the zone-boundary point k = (1, 0, 0), to within 0.01 eV."]}, "run_times": {"this_property": ["HSE06 single point with band energies, 2 runs (6 atoms): 12 s (30 k-points, bands at 2 k-points) and 33 s (48 k-points, bands at 3 k-points) on 16 vCPUs (Intel Xeon).", "HSE06+SOC single point with band energies (6 atoms, 30 k-points, bands at 2 k-points): 80 s on 16 vCPUs (Intel Xeon).", "Together these used 33 vCPU-minutes."]}}